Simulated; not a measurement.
{"formula": "Rb2KPaCl8", "space_group": "P2/m", "property": "Bader charges", "method": {"name": "r²SCAN+rVV10, with Bader's analysis of the density", "program": "our DFT code", "known_error": "In our tests on over 100 crystals, our DFT code's and VASP's mean charges of an element differed by 0.01 e in the median, and by about 0.3 e at most, in perchlorates, where our DFT code's match a calculation with all the electrons."}, "notes": ["Sites are numbered by element in the order of the structure's list, and are given only where an element's atoms differ by 0.05 e or more.", "A Bader charge is not an oxidation state: in a salt it's usually smaller, and in an alloy it also counts how the atoms share the space.", "Our own script averages the atoms' charges, and gives any maximum of the density on a bond between two like atoms of a non-metal or metalloid to those atoms.", "The values leave out spin–orbit coupling.", "The remaining notes are on the crystal's structure and ground state.", "Few compounds of Pa have been made, so a missing competing phase is likelier than usual.", "Where empty 5f levels set the gap, that in r²SCAN+rVV10 can be far narrower than a hybrid functional's, and we haven't tested it against measurement.", "With spin–orbit coupling a gap in r²SCAN+rVV10 is usually too narrow, so it needn't be nearer the real one than the gap without."], "caution": "The crystal's structure or ground state is in some doubt; see the notes after the results.", "structure": {"cell": {"a": 5.659, "b": 9.829, "c": 7.593, "beta": 105.89}, "sites": [["Rb", "2i", 0, 0.2314, 0], ["K", "1g", 0.5, 0, 0.5], ["Pa", "1h", 0.5, 0.5, 0.5], ["Cl", "2m", -0.0504, 0, 0.2591], ["Cl", "2n", 0.0662, 0.5, 0.2847], ["Cl", "4o", 0.422, 0.3081, 0.706]], "relaxed_in": "r²SCAN+rVV10", "starting_structure": "a calculated one from the Alexandria database"}, "values": {"mean_charges_e": {"Rb": 0.87, "K": 0.89, "Pa": 2.67, "Cl": -0.66}, "charges_of_unlike_sites_e": {"Cl1": -0.84, "Cl2": -0.6, "Cl3": -0.6}, "mean_basin_volumes_Å3": {"Rb": 28.7, "K": 23.7, "Pa": 17.6, "Cl": 35.0}}, "ground_state": {"method": "r²SCAN+rVV10", "program": "our DFT code", "energy_above_hull_meV_per_atom": 103, "magnetic_order": "none"}, "notes_on_the_results": {"notes": ["The basins leave out 7% of the cell, where the density is under 0.001 electrons per bohr³.", "The remaining notes are on the crystal's structure and ground state.", "The crystal's relaxation moved far from the starting structure."]}, "run_times": {"this_property": ["Our DFT code, r²SCAN+rVV10 single point with Bader charges (12 atoms, 108 k-points): 8 s on 16 vCPUs (AMD EPYC)."]}}